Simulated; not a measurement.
{"material": "amorphous Mg₀.₇Sc₀.₃O₁.₁₅ on monolayer WSe₂", "family": "amorphous insulators on monolayer channels", "design": {"channel": "WSe2", "host": "Mg", "guest": "Sc", "share": 0.3, "nitrogen": 0}, "what": "one cell of amorphous Mg₀.₇Sc₀.₃O₁.₁₅", "formula": "Mg42Sc18O69", "method": "Quenched from the melt with the learned potential PET-MAD, which also gave the vibrations, and relaxed with its cell in r²SCAN (our DFT code). The gap with vibrations is from one snapshot, so its difference from the gap at rest is noisy. A gap is at Γ. It passes over one filled level for every 20 anions, and up to as many empty ones that are spread over fewer than ten atoms. The optical permittivity is from r²SCAN in VASP.", "check_against_measurements": {"summary": "This method failed its check, against 20 barriers for holes by photoemission on MoS₂ and WS₂ of one or more layers. A change of insulator was 1.31 eV off (root mean square), where 0.5 was allowed and predicting no change gives 1.28. The values were 1.0 eV off, and the worst, one each of TiO₂ and ZnO, 2.5 eV. Three changes of channel on silica were 0.95 eV off, against 0.57. Six conduction edges by internal photoemission were from 0.4 eV too low to 1.4 eV too high. These figures are from before hydrogen was tethered to the anions in the melt. The channel's gap, which the barrier for electrons subtracts, is unchecked, as are the density, the permittivity and the bonds.", "properties": {}}, "caveats": ["By our own rule, a cell is partly crystallised if its cations' strongest Bragg peak is over half a perfect crystal's. Glassy ones have 0.15 to 0.4 of it, and some lie between.", "The hybrid's gaps of these glasses can miss those of real films by about 2 eV either way. Silica's is 9.9 eV against a measured 8.9 (Afanas'ev and Stesmans, 2000)."], "quench_ps": 13.8, "partly_crystallised": false, "density_g_cm3": 3.158, "optical_permittivity_zz": 3.317, "gap_ev": {"r2scan": 3.95, "hse06": 4.904, "dielectric_dependent_pbe0": 6.113, "dielectric_dependent_pbe0_with_vibrations": 5.64}, "cations": {"Mg": {"anions_around": 4.476, "median_bond_angstrom": 2.013}, "Sc": {"anions_around": 5.444, "median_bond_angstrom": 2.091}}, "largest_force_left_ev_angstrom": 0.027, "structure_from_learned_potential": {"lattice_angstrom": [[11.554, 0.0, 0.0], [0.0, 11.554, 0.0], [0.0, 0.0, 11.554]], "sites_fractional": [["O", 0.1625, 0.2827, 0.1063], ["O", 0.8778, 0.4017, 0.5208], ["O", 0.594, 0.8119, 0.4397], ["Mg", 0.2088, 0.8052, 0.3401], ["O", 0.008, 0.6055, 0.6083], ["Mg", 0.7256, 0.7537, 0.6608], ["O", 0.2995, 0.6838, 0.8667], ["O", 0.7007, 0.0026, 0.3483], ["Mg", 0.0509, 0.9973, 0.4392], ["O", 0.2416, 0.4839, 0.7347], ["O", 0.3447, 0.085, 0.0344], ["O", 0.0994, 0.8512, 0.5195], ["O", 0.3143, 0.457, 0.0122], ["O", 0.9812, 0.008, 0.7619], ["Sc", 0.8363, 0.7704, 0.9425], ["O", 0.442, 0.1107, 0.2867], ["O", 0.9127, 0.3679, 0.0311], ["Mg", 0.8054, 0.032, 0.7455], ["O", 0.5518, 0.72, 0.6698], ["Sc", 0.6846, 0.9138, 0.1962], ["Mg", 0.8532, 0.4041, 0.3433], ["Mg", 0.2815, 0.073, 0.3436], ["O", 0.5956, 0.4948, 0.0153], ["Sc", 0.7338, 0.3548, 0.0465], ["Mg", 0.0258, 0.4096, 0.608], ["Mg", 0.4475, 0.7545, 0.5265], ["Sc", 0.0313, 0.2318, 0.9999], ["Sc", 0.583, 0.5316, 0.6098], ["Mg", 0.8892, 0.189, 0.5327], ["O", 0.866, 0.6643, 0.1004], ["O", 0.0105, 0.3732, 0.2961], ["Mg", 0.4047, 0.6436, 0.7395], ["Mg", 0.6073, 0.4833, 0.3252], ["Mg", 0.0887, 0.2332, 0.2578], ["O", 0.9869, 0.1004, 0.3084], ["Mg", 0.5142, 0.7468, 0.2889], ["O", 0.534, 0.3354, 0.3593], ["Sc", 0.9955, 0.9681, 0.1927], ["Sc", 0.6263, 0.259, 0.4809], ["Mg", 0.1635, 0.6445, 0.6786], ["O", 0.4741, 0.9075, 0.8581], ["O", 0.5092, 0.9008, 0.2337], ["O", 0.2413, 0.8524, 0.0148], ["Mg", 0.6446, 0.5873, 0.8711], ["O", 0.9, 0.6018, 0.3636], ["Mg", 0.7511, 0.0962, 0.02], ["Sc", 0.3934, 0.0782, 0.8627], ["O", 0.8705, 0.763, 0.7681], ["Sc", 0.6959, 0.6145, 0.1177], ["Mg", 0.5649, 0.23, 0.2246], ["Mg", 0.3229, 0.2621, 0.037], ["Sc", 0.5294, 0.9768, 0.3992], ["O", 0.9901, 0.8405, 0.9917], ["O", 0.6563, 0.7379, 0.9739], ["Sc", 0.1185, 0.4847, 0.3628], ["Mg", 0.7319, 0.7096, 0.3933], ["Mg", 0.3662, 0.3096, 0.2993], ["O", 0.6503, 0.2915, 0.9028], ["Mg", 0.1806, 0.2396, 0.5111], ["Mg", 0.5376, 0.9197, 0.6928], ["O", 0.3138, 0.2675, 0.6201], ["O", 0.4305, 0.5398, 0.5194], ["O", 0.122, 0.8129, 0.7429], ["O", 0.911, 0.0107, 0.538], ["Sc", 0.2435, 0.8882, 0.6211], ["Mg", 0.3146, 0.4371, 0.5873], ["O", 0.6207, 0.3538, 0.6279], ["O", 0.3815, 0.2604, 0.875], ["O", 0.6861, 0.7421, 0.2338], ["Sc", 0.9144, 0.5838, 0.7648], ["Mg", 0.1153, 0.1072, 0.7222], ["Mg", 0.4599, 0.0265, 0.1394], ["Sc", 0.9837, 0.675, 0.2309], ["O", 0.041, 0.2253, 0.6133], ["O", 0.7531, 0.5675, 0.6784], ["O", 0.2769, 0.4613, 0.2836], ["Sc", 0.9558, 0.5316, 0.0145], ["Mg", 0.3772, 0.8043, 0.9419], ["O", 0.2735, 0.0381, 0.7402], ["O", 0.3041, 0.7254, 0.6236], ["Mg", 0.3659, 0.5808, 0.361], ["O", 0.885, 0.1587, 0.9244], ["Mg", 0.6221, 0.9003, 0.9339], ["O", 0.8362, 0.7683, 0.5224], ["O", 0.1914, 0.9587, 0.2565], ["Mg", 0.1976, 0.4466, 0.1336], ["Sc", 0.9722, 0.8664, 0.6594], ["O", 0.7809, 0.9482, 0.9039], ["O", 0.9299, 0.4101, 0.753], ["Mg", 0.2139, 0.9962, 0.0867], ["O", 0.8322, 0.0003, 0.147], ["Mg", 0.7666, 0.9317, 0.4971], ["O", 0.0626, 0.0638, 0.0556], ["O", 0.6783, 0.559, 0.4567], ["Mg", 0.4507, 0.481, 0.114], ["O", 0.219, 0.0553, 0.5091], ["O", 0.7162, 0.2149, 0.1479], ["Mg", 0.6287, 0.2237, 0.7494], ["Sc", 0.1301, 0.772, 0.913], ["O", 0.4445, 0.3129, 0.1434], ["O", 0.7917, 0.1988, 0.6858], ["O", 0.7782, 0.2384, 0.4004], ["O", 0.2279, 0.2286, 0.3493], ["O", 0.533, 0.1214, 0.5037], ["O", 0.109, 0.2355, 0.8431], ["O", 0.4994, 0.5825, 0.2411], ["O", 0.5124, 0.0997, 0.7359], ["Mg", 0.7856, 0.3844, 0.6647], ["Mg", 0.9373, 0.2437, 0.7796], ["O", 0.814, 0.5784, 0.9112], ["Mg", 0.953, 0.9983, 0.9328], ["Mg", 0.2306, 0.5367, 0.894], ["O", 0.0634, 0.6003, 0.8829], ["Mg", 0.2524, 0.312, 0.7778], ["O", 0.608, 0.0083, 0.0607], ["O", 0.0794, 0.5638, 0.1315], ["O", 0.7341, 0.4619, 0.2085], ["Mg", 0.9998, 0.7231, 0.4575], ["O", 0.5138, 0.5168, 0.7823], ["O", 0.1268, 0.6586, 0.3546], ["Sc", 0.3891, 0.11, 0.6037], ["O", 0.703, 0.9271, 0.6585], ["Mg", 0.843, 0.5674, 0.5237], ["Mg", 0.5031, 0.386, 0.8965], ["O", 0.985, 0.8348, 0.3019], ["O", 0.1643, 0.4185, 0.511], ["Mg", 0.8103, 0.1269, 0.2769], ["O", 0.4182, 0.9292, 0.5636], ["O", 0.3643, 0.7484, 0.3723]]}, "structure_after_r2scan": {"lattice_angstrom": [[11.299, -0.032, -0.077], [-0.032, 11.597, 0.278], [-0.077, 0.278, 11.78]], "sites_fractional": [["O", 0.1579, 0.2832, 0.1066], ["O", 0.8761, 0.3948, 0.5227], ["O", 0.5927, 0.8112, 0.4375], ["Mg", 0.1986, 0.816, 0.3361], ["O", 0.0095, 0.6004, 0.6067], ["Mg", 0.7297, 0.7491, 0.6529], ["O", 0.3048, 0.6794, 0.8632], ["O", 0.707, 0.0018, 0.3476], ["Mg", 0.0562, 0.0122, 0.4511], ["O", 0.2356, 0.4797, 0.7292], ["O", 0.3471, 0.0847, 0.032], ["O", 0.0996, 0.8559, 0.516], ["O", 0.3107, 0.4559, 0.0105], ["O", 0.9812, 0.0031, 0.7639], ["Sc", 0.8336, 0.7629, 0.9315], ["O", 0.4496, 0.1082, 0.2871], ["O", 0.9088, 0.3635, 0.0339], ["Mg", 0.8024, 0.0276, 0.7425], ["O", 0.5557, 0.7167, 0.6673], ["Sc", 0.6917, 0.9201, 0.1963], ["Mg", 0.8418, 0.3994, 0.3468], ["Mg", 0.2858, 0.08, 0.3413], ["O", 0.5933, 0.4898, 0.0153], ["Sc", 0.7284, 0.3608, 0.0576], ["Mg", 0.0315, 0.4097, 0.6091], ["Mg", 0.4484, 0.7573, 0.5242], ["Sc", 0.0304, 0.2253, 0.9978], ["Sc", 0.5822, 0.5326, 0.6099], ["Mg", 0.8882, 0.1974, 0.5367], ["O", 0.8564, 0.6558, 0.0933], ["O", 0.9982, 0.3629, 0.3004], ["Mg", 0.4094, 0.6466, 0.7386], ["Mg", 0.5951, 0.4925, 0.3294], ["Mg", 0.0884, 0.2369, 0.2575], ["O", 0.9903, 0.1019, 0.3125], ["Mg", 0.5085, 0.7515, 0.2878], ["O", 0.5273, 0.3421, 0.3684], ["Sc", 0.0034, 0.9784, 0.2001], ["Sc", 0.6229, 0.2623, 0.4902], ["Mg", 0.1644, 0.6436, 0.6721], ["O", 0.475, 0.9044, 0.857], ["O", 0.5158, 0.9061, 0.2321], ["O", 0.2468, 0.845, 0.0098], ["Mg", 0.6402, 0.586, 0.8765], ["O", 0.9165, 0.5916, 0.3644], ["Mg", 0.744, 0.1165, 0.0202], ["Sc", 0.396, 0.074, 0.8634], ["O", 0.872, 0.7557, 0.7604], ["Sc", 0.6787, 0.6193, 0.1254], ["Mg", 0.5634, 0.2388, 0.2407], ["Mg", 0.3225, 0.2609, 0.039], ["Sc", 0.533, 0.9785, 0.3959], ["O", 0.9898, 0.8271, 0.9803], ["O", 0.6449, 0.7313, 0.9738], ["Sc", 0.0996, 0.4864, 0.3541], ["Mg", 0.7275, 0.7162, 0.3962], ["Mg", 0.361, 0.3287, 0.3037], ["O", 0.652, 0.2822, 0.9155], ["Mg", 0.1827, 0.2435, 0.5094], ["Mg", 0.5421, 0.9155, 0.6955], ["O", 0.3162, 0.2668, 0.6214], ["O", 0.4258, 0.546, 0.5164], ["O", 0.1239, 0.8074, 0.7372], ["O", 0.9134, 0.0178, 0.5415], ["Sc", 0.2466, 0.8879, 0.6195], ["Mg", 0.3132, 0.4365, 0.5862], ["O", 0.6158, 0.3551, 0.6329], ["O", 0.384, 0.2595, 0.8771], ["O", 0.7019, 0.7495, 0.2352], ["Sc", 0.9168, 0.5766, 0.7633], ["Mg", 0.1171, 0.1044, 0.7276], ["Mg", 0.4676, 0.0366, 0.1393], ["Sc", 0.9696, 0.6761, 0.222], ["O", 0.0455, 0.2253, 0.6163], ["O", 0.7574, 0.5626, 0.6697], ["O", 0.2729, 0.4739, 0.279], ["Sc", 0.9524, 0.5284, 0.0173], ["Mg", 0.3861, 0.7926, 0.9441], ["O", 0.276, 0.0341, 0.7396], ["O", 0.3058, 0.7245, 0.6206], ["Mg", 0.3169, 0.6007, 0.3813], ["O", 0.8846, 0.1536, 0.9228], ["Mg", 0.622, 0.8993, 0.9398], ["O", 0.8413, 0.769, 0.5141], ["O", 0.1974, 0.9694, 0.2514], ["Mg", 0.1952, 0.448, 0.1321], ["Sc", 0.9717, 0.8678, 0.6587], ["O", 0.7807, 0.9349, 0.8959], ["O", 0.9334, 0.4045, 0.7523], ["Mg", 0.2198, 0.9853, 0.0822], ["O", 0.8377, 0.0123, 0.1466], ["Mg", 0.7721, 0.9343, 0.4953], ["O", 0.0651, 0.0551, 0.0522], ["O", 0.6777, 0.5615, 0.4542], ["Mg", 0.4468, 0.484, 0.1124], ["O", 0.2243, 0.0591, 0.5077], ["O", 0.7103, 0.2171, 0.1562], ["Mg", 0.6283, 0.2264, 0.7601], ["Sc", 0.1334, 0.7668, 0.907], ["O", 0.4395, 0.3173, 0.152], ["O", 0.7892, 0.1982, 0.6878], ["O", 0.7699, 0.2363, 0.4031], ["O", 0.2294, 0.2339, 0.3504], ["O", 0.534, 0.1199, 0.5013], ["O", 0.1122, 0.2285, 0.8451], ["O", 0.5125, 0.5983, 0.2181], ["O", 0.5168, 0.0996, 0.7379], ["Mg", 0.7861, 0.3835, 0.6652], ["Mg", 0.9384, 0.2377, 0.7792], ["O", 0.8139, 0.5747, 0.9038], ["Mg", 0.9485, 0.9912, 0.9355], ["Mg", 0.232, 0.5307, 0.885], ["O", 0.0653, 0.5936, 0.8888], ["Mg", 0.2546, 0.3077, 0.7757], ["O", 0.6109, 0.0102, 0.0541], ["O", 0.0689, 0.5589, 0.1471], ["O", 0.7246, 0.4613, 0.215], ["Mg", 0.0081, 0.7215, 0.4553], ["O", 0.5148, 0.5139, 0.7827], ["O", 0.1454, 0.6557, 0.3704], ["Sc", 0.392, 0.1081, 0.6044], ["O", 0.7084, 0.9221, 0.6516], ["Mg", 0.8473, 0.5625, 0.5202], ["Mg", 0.5047, 0.3828, 0.9003], ["O", 0.0024, 0.8272, 0.2905], ["O", 0.1643, 0.4207, 0.5011], ["Mg", 0.811, 0.1318, 0.281], ["O", 0.4215, 0.9285, 0.5688], ["O", 0.3617, 0.7622, 0.3711]]}, "run_times": ["r²SCAN and HSE06 on the channel in our DFT code, 2 runs (3 to 12 atoms): 24 to 45 s each on 16 vCPUs (AMD EPYC, Intel Xeon).", "melt, quench and vibrations of the glass with PET-MAD, 6 runs (129 atoms): 1,053 to 1,224 s each on 4 vCPUs (Intel Xeon).", "r²SCAN relaxation of the glass in our DFT code, 6 runs (129 atoms): 95 to 346 s each on 16 vCPUs (AMD EPYC, Intel Xeon).", "levels of the glass in our DFT code, once with HSE06 and twice with dielectric-dependent PBE0, 6 runs (129 atoms): 349 to 527 s each on 16 vCPUs (AMD EPYC).", "melt and quench of the film with PET-MAD, 16 runs (156 atoms): 1,357 to 3,594 s each on 4 vCPUs (AMD EPYC, Intel Xeon).", "relaxation of the sheet on the film with PET-MAD and D3, 16 runs (192 atoms): 542 to 952 s each on 4 vCPUs (AMD EPYC).", "r²SCAN+rVV10 relaxation of the stack in our DFT code, 16 runs (192 atoms): 79 to 324 s each on 16 vCPUs (AMD EPYC, Intel Xeon)."]}